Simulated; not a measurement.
{"formula": "In2Te3", "space_group": "Imm2", "property": "refractive index and optical absorption", "method": {"name": "r²SCAN+rVV10 by independent particles, moved to HSE06's gap, without excitons, local fields, phonons or spin–orbit coupling", "program": "dft", "known_error": "In our tests on 54 crystals with direct gaps over 1.2 eV, it missed the refractive index measured below the gap by 3% on average, while Abbe numbers were about a quarter too high, and absorption near the edge was often only half the measured."}, "notes": ["If p, d or f levels of Te form a band edge, spin–orbit coupling mixes them, which can shrink the spread between polarisations.", "The remaining notes are on the crystal's structure and ground state.", "Without spin–orbit coupling, a narrow gap in r²SCAN+rVV10 of a compound of Sb, Te, Hg or Tl can be too wide as well as too narrow."], "caution": "Some of these results are doubtful; see the notes after them.", "structure": {"cell": {"a": 4.377, "b": 13.178, "c": 6.247}, "sites": [["In", "4d", 0, 0.16, 0], ["Te", "2a", 0, 0, 0.2784], ["Te", "4d", 0, 0.3502, 0.2085]], "relaxed_in": "r²SCAN+rVV10", "starting_structure": "a calculated one from the Materials Project"}, "values": {"refractive_index_at_long_wavelengths": 3.01, "electronic_permittivity": 9.04, "refractive_index_at_589_nm": 3.66, "refractive_index_at_589_nm_by_polarisation": {"along a": 3.39, "along b": 3.61, "along c": 3.97}, "birefringence_at_long_wavelengths": 0.126, "birefringence_at_589_nm": 0.575, "abbe_number": null, "onset_of_direct_absorption_at_1_per_μm_eV": 1.31, "onset_above_band_gap_eV": 0.39, "onset_of_direct_absorption_at_10_per_μm_eV": 2.16, "direct_absorption_at_589_nm_per_μm": 8.2, "efficiency_of_an_ideal_solar_cell_0.5_μm_thick_by_direct_absorption_percent": 23.1}, "ground_state": {"method": "r²SCAN+rVV10", "program": "dft", "energy_above_hull_meV_per_atom": 9, "magnetic_order": "none"}, "notes_on_the_results": {"notes": ["Every transition is moved up by 0.36 eV, which makes the least direct gap 0.97 eV, as in HSE06. The band gap in HSE06 is 0.93 eV, and without phonons nothing is absorbed between the two.", "The transition across r²SCAN+rVV10's least direct gap, at Γ, is allowed: its Kane energy 2|p|²/m is 1.39 eV, as a mean over polarisations (4.2 along a, 0.00 along b and 0.00 along c).", "Direct absorption that is under 1 per μm, but can still matter in a thick piece, begins at the least direct gap of 0.97 eV.", "Some polarisation reaches 1 per μm at 1.01 eV, and at 1.69 eV all of them do, a spread of 0.68 eV. By axis, it is first reached at 1.01 eV along a, 1.69 eV along b and 1.61 eV along c.", "Up to 8 eV, the mean ε₂, smoothed, has a peak of 13 at 4.4 eV.", "Light of 589 nm lies above the direct gap, so the index there is the real part of a complex one, which we haven't tested and which can change fast with the wavelength. The mean index rises by 0.1772 from 656 to 486 nm, for an Abbe number of 15.0, which doesn't count, since the crystal absorbs at or near those wavelengths.", "Sunlight (AM1.5G) offers 51.9 mA/cm² above the band gap of 0.93 eV, of which a film 500 nm thick on a mirror, with no reflection at its front, absorbs 39.7. With only the radiative loss of a perfect absorber with that gap, a film's efficiency would be 23.1%.", "Spin–orbit coupling, which is left out, narrows the least direct gap by 0.12 eV, and may move the onsets by as much.", "The onsets share the error of HSE06's gap. In our tests on 27 semiconductors to which it gave under 1 eV, HSE06 missed the measured gap by 0.2 eV on average.", "The remaining notes are on the crystal's structure and ground state.", "The crystal lies 9 meV per atom above another structure of this formula, one from our own calculations in space group Cc."]}, "run_times": {"this_property": ["HSE06 single point with band energies (5 atoms, 72 k-points, bands at 3 k-points): 24 s on 16 vCPUs (AMD EPYC).", "r²SCAN+rVV10 single point with independent-particle optics, 2 runs (5 atoms, 200 k-points): 24 s (1 k-point for the optics, 10 empty bands) and 3.0 min (32 empty bands) on 4 vCPUs (AMD EPYC).", "Together these used 20 vCPU-minutes."]}}